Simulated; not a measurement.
{"formula": "Y2ZrCu", "space_group": "P4/mmm", "property": "optical response and colour of a metal", "method": {"name": "r²SCAN", "program": "dft", "known_error": "In our tests on 21 metals, its reflectance near 633 nm missed the measured one by 4 percentage points in the median, but by 19 to 28 in copper, TiN and AuAl₂, and in an earlier test by 38 in VN."}, "notes": ["The spectrum is that of independent particles, without local fields or spin–orbit coupling. The free electrons' damping isn't calculated, but taken as 0.1 eV. The transitions between bands are smeared by 0.1 eV, and their lifetimes, which would smooth peaks and dips, are left out.", "A reflectance is a flat surface's at normal incidence, and the colour is that of its mirror reflection in daylight. They and ε are means over polarisations. The film is free-standing and has that mean ε, and the sunlight is AM1.5G. The sphere is far smaller than the wavelength, and a value for a range is a mean over photon energy.", "r²SCAN puts the filled d bands of Cu too high, so any transitions from them begin too low, in a true metal by some tenths of an eV. These are the figures of the magnetic order that is given, and can change much with that order. The plasma energy and colour can be far off if the moments are false.", "The lowest plasmon is taken as the first energy at which ε₁ rises through zero with an ε₂ under 2, or under 5 if that zero is sharp. The strongest peak of energy loss can lie far higher. Over 8 eV ε₁ often grazes zero, so the plasmon can be many eV wide, and another zero could have counted. Its energy hasn't been tested against measurement."], "caution": "The crystal's structure or ground state is in some doubt; see the notes after the results.", "values": {"unscreened_plasma_energy_of_free_electrons_eV": 3.47, "least_unscreened_plasma_energy_over_polarisations_eV": 3.22, "polarisation_of_plasmon_and_onset": "across c", "lowest_plasmon_eV": 12.69, "interband_onset_eV": null, "reflectance_percent": {"450 nm": 55, "550 nm": 56, "633 nm": 59, "650 nm": 59}, "permittivity_at_633_nm": {"ε1": -5.4, "ε2": 19}, "interband_ε2": {"0.5 eV": 57, "0.75 eV": 49, "1 eV": 42, "1.25 eV": 37, "1.5 eV": 25, "2 eV": 19, "3 eV": 9.9, "5 eV": 5.7}, "plasmonic_quality_−ε1/ε2_at_633_nm": 0.29, "colour_CIELAB": {"L*": 80, "a*": 3, "b*": 3, "C*": 4}, "sunlight_absorbed_by_an_opaque_piece_percent": 39, "daylight_through_a_10_nm_film_percent": 28, "width_of_hyperbolic_range_eV": 0.0, "absorption_of_a_small_sphere_in_water_um2_per_um3": {"400 to 700 nm": 20, "700 to 1350 nm": 5.0}, "mean_interband_ε2_from_800_to_2500_nm": 41}, "structure": {"cell": {"a": 3.394, "c": 8.368}, "sites": [["Y", "2g", 0, 0, 0.2853], ["Zr", "1c", 0.5, 0.5, 0], ["Cu", "1d", 0.5, 0.5, 0.5]], "relaxed_in": "r²SCAN", "starting_structure": "a calculated one from the Alexandria database"}, "ground_state": {"method": "r²SCAN", "program": "dft", "energy_above_hull_meV_per_atom": 98, "magnetic_order": "antiferromagnetic", "kind_of_order_is_decided_in_this_method": false}, "notes_on_the_results": {"notes": ["The free electrons' plasma energy is 3.47 eV (3.6 across c and 3.2 along c). The plasmon is given for light polarised across c, where the crystal conducts best. With the transitions between bands, the lowest plasmon lies at 12.69 eV, where that polarisation's ε₁ rises through zero and ε₂, with the free electrons' part, is 0.63.", "For light polarised across c, the ε₂ of the transitions between bands is already over 1 at 0.3 eV, the lowest energy that is looked at, so no onset is given. A clear window, in which it stays under 1 just above the plasmon, is looked for only where the plasmon lies under 5 eV.", "The absorption of a small sphere of it in water has no strong, clear peak between 0.5 and 5 eV, but rises to 89 μm² per μm³ by 5 eV. The sphere's plasmon needs ε₁ near −3.5 and a small ε₂.", "From 0.46 eV to 0.98 eV, ε₁ is negative for one polarisation and positive for another. But to count as hyperbolic it has to be larger in size than ε₂ in both, and no such range is 0.05 eV wide. Within that stretch it comes nearest at 0.65 eV, where ε is −18 + 50i across c and 19 + 57i along c.", "The remaining notes are on the crystal's structure and ground state.", "The magnetic order is undecided, since the lowest states are too close to rank with confidence. DFT often gives a metal weak moments that the real one lacks, so this one's may not be real."]}, "run_times": {"this_property": ["r²SCAN single point with independent-particle optics (8 atoms, 1,176 k-points, 294-point k-mesh for the optics, 138 bands, k·p interpolation between the k-points, spin-polarised): 95 s on 16 vCPUs (Intel Xeon)."]}}